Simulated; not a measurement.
{"formula": "KGaOS", "space_group": "Pmc2_1", "property": "spin–orbit splittings at the band edges", "method": {"name": "r²SCAN with spin–orbit coupling", "program": "dft", "known_error": "In our tests on 11 semiconductors with no atom heavier than tellurium, r²SCAN's split-off energies were typically 5% under the measured ones (in Carrier and Wei, arXiv:cond-mat/0403409), while its gaps are usually too narrow, and its spin splittings have had only one test against measurement (Sakano et al., arXiv:1205.3005)."}, "notes": ["The bands, and so the gap, were made self-consistent with spin–orbit coupling, with no atom moved.", "Coordinates of k are in the reciprocal axes of the conventional cell.", "The remaining notes are on the crystal's structure and ground state.", "The gap in r²SCAN is typically 20 to 30% too narrow, by our tests."], "structure": {"cell": {"a": 3.697, "b": 7.707, "c": 6.029}, "sites": [["K", "2a", 0, 0.214, 0], ["Ga", "2b", 0.5, 0.3824, 0.4491], ["O", "2b", 0.5, 0.438, 0.149], ["S", "2a", 0, 0.2069, 0.5011]], "relaxed_in": "r²SCAN", "starting_structure": "a calculated one from the Open Quantum Materials Database"}, "values": {"r²SCAN_gap_without_the_coupling_eV": 2.98, "r²SCAN_gap_with_the_coupling_eV": 2.98, "valence_top_at": "zone-boundary point k = (0.5, 0.5, 0)", "conduction_bottom_at": "Γ", "valence_spin_splitting_meV": 0, "valence_spin_splitting_coefficient_α_eV_Å": "under 0.05", "conduction_spin_splitting_meV": 0, "conduction_spin_splitting_coefficient_α_eV_Å": "under 0.05"}, "ground_state": {"method": "r²SCAN", "program": "dft", "energy_above_hull_meV_per_atom": 57, "magnetic_order": "none"}, "notes_on_the_results": {"notes": ["Without the coupling, neither edge is a threefold level that lies clear of the other bands, so no split-off energy is given.", "Spins at the valence edge: the band's two branches lie within 1 meV of each other. Near the zone-boundary point k = (0.5, 0.5, 0) they have no splitting that is linear in k, or one with a coefficient under 0.05 eV Å. The fit gives about 0.033, which is too small to be resolved here.", "Spins at the conduction edge: the band's two branches lie within 1 meV of each other. Near Γ they have no splitting that is linear in k, or one with a coefficient under 0.05 eV Å. The fit gives about 0.009, which is too small to be resolved here."]}, "run_times": {"this_property": ["r²SCAN+SOC single point with band energies (8 atoms, 48 k-points, with a search for the band edges over many further k-points): 31 s on 16 vCPUs (Intel Xeon)."]}}